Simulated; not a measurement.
{"formula": "Ni2FeSe4", "space_group": "C2/m", "property": "orbital make-up of the electronic states", "method": {"name": "r²SCAN, with Löwdin's projections of the states", "program": "our DFT code", "known_error": "In our tests on 61 crystals, our DFT code and VASP agreed within 0.05 eV on a centre and 1 point on a share nine times in ten, but another choice of orbitals often changes a share by 10 to 60% of itself, and typically moves a centre by 0.1 eV, or by 0.3 for an early metal's d and 0.7 for a metal's p."}, "notes": ["Our DFT code projects the states on free atoms' orbitals, made orthogonal by Löwdin's method, and our own script averages over energy, so counts and shares are approximate.", "A shell's centre is the mean energy of the middle 80% of its filled states, over all its element's atoms, and its marks are the means around their 10% and 90% points. Its count includes its share of the bonds, so a formally empty shell has one too.", "Energies are from the Fermi level, and states are counted down to −12 eV, or −17 for Se 4p. A shell may have gaps between its marks, so its centre is a mean and needn't be a level. Weight in a distant band can pull a mark far out, and the centre too.", "Densities of states are of both spins, and are converged to about 5%, except beside narrow peaks and in dips. Those at the Fermi level are averaged over about 0.1 eV, so beside a steep edge they take in its tail.", "The rest of the states lies in shells that aren't named, such as most elements' outer s, or in no orbital, as between the atoms. Most metals' empty p shells aren't projected on, so their neighbours' counts and shares take in part of that weight.", "These states are calculated without spin–orbit coupling, which would split Se 4p.", "The remaining notes are on the crystal's structure and ground state.", "A real form can lie above another if it is made at high pressure or temperature. DFT can also misrank two forms, as r²SCAN puts rutile above anatase, and hcp Co above bcc.", "A non-collinear magnetic order, of which none was calculated, may be lower.", "Without a U, r²SCAN can turn an insulating sulfide or selenide with moments into a metal, as r²SCAN did GaV₄S₈ in our tests, though most such metals had no gap in HSE06 either.", "r²SCAN can give a metal moments that are too large, or that the real one lacks, and can choose the wrong order."], "values": {"filled_shells": {"Ni 3d": {"electrons_per_atom": 8.6, "centre_eV": -2.58, "lower_mark_eV": -4.5, "upper_mark_eV": -1.3}, "Fe 3d": {"electrons_per_atom": 6.4, "centre_eV": -3.73, "lower_mark_eV": -5.4, "upper_mark_eV": -0.9}, "Se 4p": {"electrons_per_atom": 4.6, "centre_eV": -3.71, "lower_mark_eV": -6.1, "upper_mark_eV": -0.9}}, "states_at_the_fermi_level_per_eV_per_atom": 0.44, "mean_states_per_eV_per_atom_in_ranges_from_the_fermi_level": {"−1.5 to 0 eV": 0.63, "−0.3 to 0 eV": 0.46, "0 to 0.3 eV": 0.42, "0 to 1.5 eV": 0.69}, "shares_at_the_fermi_level_percent": {"Se 4p": 52, "Fe 3d": 27, "Ni 3d": 16, "the rest": 5}, "states_at_the_fermi_level_per_eV_per_atom_of_its_element": {"Ni 3d": 0.25, "Fe 3d": 0.83, "Se 4p": 0.4}}, "structure": {"cell": {"a": 12.673, "b": 3.609, "c": 6.26, "beta": 119.18}, "sites": [["Ni", "4i", 0.2585, 0, 0.2729], ["Fe", "2a", 0, 0, 0], ["Se", "4i", 0.1265, 0, 0.4556], ["Se", "4i", 0.3645, 0, 0.0294]], "relaxed_in": "r²SCAN", "starting_structure": "a calculated one from the Materials Project"}, "ground_state": {"method": "r²SCAN", "program": "our DFT code", "energy_above_hull_meV_per_atom": 44, "magnetic_order": "ferrimagnetic"}, "notes_on_the_results": {"notes": ["Within 1.5 eV of the Fermi level the density of states, per eV and atom and averaged over about 0.1 eV, is highest (1.08) at +0.95 eV. Within 1.5 eV of the Fermi level it is lowest (0.40) at +0.25 eV.", "The remaining notes are on the crystal's structure and ground state.", "The crystal lies 44 meV per atom above another structure of this formula, one built by analogy in space group Fd-3m."]}, "run_times": {"this_property": ["Our DFT code, r²SCAN single point with density of states (7 atoms, 700 k-points, 4,332-point k-mesh for the density of states, spin-polarised): 2.7 min on 16 vCPUs (AMD EPYC)."]}}